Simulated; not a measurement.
{"formula": "Y2Cu4InGa3", "space_group": "P-4m2", "property": "orbital make-up of the electronic states", "method": {"name": "r²SCAN, with Löwdin's projections of the states", "program": "our DFT code", "known_error": "In our tests on 61 crystals, our DFT code and VASP agreed within 0.05 eV on a centre and 1 point on a share nine times in ten, but another choice of orbitals often changes a share by 10 to 60% of itself, and typically moves a centre by 0.1 eV, or by 0.3 for an early metal's d and 0.7 for a metal's p."}, "notes": ["Our DFT code projects the states on free atoms' orbitals, made orthogonal by Löwdin's method, and our own script averages over energy, so counts and shares are approximate.", "A shell's centre is the mean energy of the middle 80% of its filled states, over all its element's atoms, and its marks are the means around their 10% and 90% points. Its count includes its share of the bonds, so a formally empty shell has one too.", "Energies are from the Fermi level, and states are counted down to −12 eV, or −17 for Y 4d, In 5s, In 5p, Ga 4s and Ga 4p. A shell may have gaps between its marks, so its centre is a mean and needn't be a level. Weight in a distant band can pull a mark far out, and the centre too.", "Densities of states are of both spins, and are converged to about 5%, except beside narrow peaks and in dips. Those at the Fermi level are averaged over about 0.1 eV, so beside a steep edge they take in its tail.", "The rest of the states lies in shells that aren't named, such as most elements' outer s, or in no orbital, as between the atoms. Most metals' empty p shells aren't projected on, so their neighbours' counts and shares take in part of that weight.", "The d shell of Y is wide enough to take in part of the neighbours' states, so its weight in the filled states and at the Fermi level can be too high.", "These states are calculated without spin–orbit coupling, which would split In 5p."], "structure": {"cell": {"a": 4.152, "c": 10.197}, "sites": [["Y", "2g", 0, 0.5, 0.2354], ["Cu", "1a", 0, 0, 0], ["Cu", "1b", 0.5, 0.5, 0], ["Cu", "2g", 0, 0.5, 0.6469], ["In", "1c", 0.5, 0.5, 0.5], ["Ga", "1d", 0, 0, 0.5], ["Ga", "2g", 0, 0.5, 0.8772]], "relaxed_in": "r²SCAN", "starting_structure": "a calculated one from the Alexandria database"}, "values": {"filled_shells": {"Y 4d": {"electrons_per_atom": 2.1, "centre_eV": -2.23, "lower_mark_eV": -6.5, "upper_mark_eV": -0.2}, "Cu 3d": {"electrons_per_atom": 9.7, "centre_eV": -3.35, "lower_mark_eV": -4.1, "upper_mark_eV": -2.5}, "In 5s": {"electrons_per_atom": 1.1, "centre_eV": -6.1, "lower_mark_eV": -9.3, "upper_mark_eV": -1.8}, "In 5p": {"electrons_per_atom": 2.4, "centre_eV": -3.24, "lower_mark_eV": -7.8, "upper_mark_eV": -0.6}, "Ga 4s": {"electrons_per_atom": 1.2, "centre_eV": -6.65, "lower_mark_eV": -8.9, "upper_mark_eV": -2.0}, "Ga 4p": {"electrons_per_atom": 2.6, "centre_eV": -2.69, "lower_mark_eV": -6.0, "upper_mark_eV": -0.5}}, "states_at_the_fermi_level_per_eV_per_atom": 0.42, "mean_states_per_eV_per_atom_in_ranges_from_the_fermi_level": {"−1.5 to 0 eV": 0.51, "−0.3 to 0 eV": 0.47, "0 to 0.3 eV": 0.42, "0 to 1.5 eV": 0.32}, "shares_at_the_fermi_level_percent": {"Y 4d": 39, "Ga 4p": 32, "Cu 3d": 11, "In 5p": 7, "Ga 4s": 2, "In 5s": 1, "the rest": 8}, "states_at_the_fermi_level_per_eV_per_atom_of_its_element": {"Y 4d": 0.82, "Cu 3d": 0.12, "In 5s": 0.033, "In 5p": 0.31, "Ga 4s": 0.032, "Ga 4p": 0.45}}, "ground_state": {"method": "r²SCAN", "program": "our DFT code", "energy_above_hull_meV_per_atom": 24, "magnetic_order": "none"}, "notes_on_the_results": {"notes": ["Within 1.5 eV of the Fermi level the density of states, per eV and atom and averaged over about 0.1 eV, is highest (0.62) at −0.75 eV. Within 1.5 eV of the Fermi level it is lowest (0.18) at the upper end of that range."]}, "run_times": {"this_property": ["Our DFT code, r²SCAN single point with density of states (10 atoms, 324 k-points, 1,792-point k-mesh for the density of states): 34 s on 16 vCPUs (AMD EPYC)."]}}